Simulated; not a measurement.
{"series": "Wet etching by HF, with 3 further water molecules: Si–GeH₃, with H or F on the centre", "what_changes": "the number of F groups on the centre", "about": "These values are gathered from the members' own records, and the series may have further members that aren't given here. A pair of members is compared in the methods that have both. The methods disagree on it if two put it in opposite orders, each by more than any stated margin, and it's otherwise too close to tell if one is within that margin. Signs are counted likewise. A percentage is null where the mean size is within the margin. Agreement between methods doesn't show that they're right.", "quantities": [{"quantity": "the free-energy barrier at 25 °C, in kJ/mol, as the largest rise from the separate reactants, their complex or an intermediate", "methods_and_checks": ["Each cluster is a free molecule, whose name gives the bond that breaks after a dash, or as atoms 1 and 2 of its SMILES, and one step's rate isn't a film's etch rate. The functionals' values are def2-TZVPD single points by PySCF 2.15.1, in SMD water unless another continuum is named, on B3LYP-D4's structures, which a learned potential proposed, and with B3LYP-D4's vibrations. Any CCSD(T) is Psi4 1.11's DLPNO, with MP2's correction to the basis limit and ωB97M-V's solvation. The separate reactants are the cluster alone, and the etchant with its waters, each at 1 mol/L but for water, which is pure. Every method's barrier is along the path whose top is the lowest found by ωB97M-V, though it may start from a minimum beside that path, and every method's highest free energy is on that same path, which needn't be the lowest by the other methods. These calculations missed their check against measurements. ωB97M-V's barriers are 13 kJ/mol (17%) off on average for molecules in water, and order 49 of 53 clearly different pairs rightly, but its differences are about as far off as the measured ones are large. Against films' etch rates it's 27 kJ/mol (30%) off for Si, Ge and their compounds, and 44 (54%) too low for metals' oxides. It orders only 24 of 35 clear pairs of films rightly, and wrongly makes nitride faster than silica in dilute HF, and Ge slower than Si in H₂O₂."], "members": [{"member": "SiH₃–GeH₃", "note": "Associative.", "ωB97M-V": 85.1, "PBE0-D3(BJ)": 89.1, "r²SCAN-D4": 82.4, "LC-ωPBE-D3(BJ)": 101.2, "CCSD(T)": 95.4, "ωB97M-V in C-PCM": 94.0}, {"member": "SiH₂F–GeH₃", "note": "Associative.", "ωB97M-V": 70.0, "PBE0-D3(BJ)": 71.7, "r²SCAN-D4": 64.3, "LC-ωPBE-D3(BJ)": 86.6, "CCSD(T)": 78.1, "ωB97M-V in C-PCM": 83.1}, {"member": "SiHF₂–GeH₃", "note": "Associative.", "ωB97M-V": 64.1, "PBE0-D3(BJ)": 67.0, "r²SCAN-D4": 56.5, "LC-ωPBE-D3(BJ)": 83.2, "CCSD(T)": 70.8, "ωB97M-V in C-PCM": 75.8}, {"member": "SiF₃–GeH₃", "note": "Associative. Its record lists a doubt.", "ωB97M-V": 87.7, "PBE0-D3(BJ)": 92.6, "r²SCAN-D4": 77.9, "LC-ωPBE-D3(BJ)": 108.8, "CCSD(T)": 93.4, "ωB97M-V in C-PCM": 95.6}], "agreement": {"margin": 4.0, "all methods": {"on_each_member's_sign": {"agree": 4, "disagree": 0}, "on_each_pair's_order": {"agree": 4, "disagree": 1, "too_close_to_tell": 1}}, "PBE0-D3(BJ) against ωB97M-V": {"on_each_member's_sign": {"agree": 4, "disagree": 0}, "on_each_pair's_order": {"agree": 5, "disagree": 0, "too_close_to_tell": 1}, "mean_difference": 3.38, "mean_absolute_difference_as_percent_of_the_mean_size": 4.4, "mean_absolute_difference_in_changes_between_members_as_percent_of_their_mean_size": 12.5}, "r²SCAN-D4 against ωB97M-V": {"on_each_member's_sign": {"agree": 4, "disagree": 0}, "on_each_pair's_order": {"agree": 5, "disagree": 0, "too_close_to_tell": 1}, "mean_difference": -6.45, "mean_absolute_difference_as_percent_of_the_mean_size": 8.4, "mean_absolute_difference_in_changes_between_members_as_percent_of_their_mean_size": 27.0}, "LC-ωPBE-D3(BJ) against ωB97M-V": {"on_each_member's_sign": {"agree": 4, "disagree": 0}, "on_each_pair's_order": {"agree": 4, "disagree": 0, "too_close_to_tell": 2}, "mean_difference": 18.2, "mean_absolute_difference_as_percent_of_the_mean_size": 23.8, "mean_absolute_difference_in_changes_between_members_as_percent_of_their_mean_size": 20.4}, "CCSD(T) against ωB97M-V": {"on_each_member's_sign": {"agree": 4, "disagree": 0}, "on_each_pair's_order": {"agree": 5, "disagree": 0, "too_close_to_tell": 1}, "mean_difference": 7.7, "mean_absolute_difference_as_percent_of_the_mean_size": 10.0, "mean_absolute_difference_in_changes_between_members_as_percent_of_their_mean_size": 17.7}, "ωB97M-V in C-PCM against ωB97M-V": {"on_each_member's_sign": {"agree": 4, "disagree": 0}, "on_each_pair's_order": {"agree": 5, "disagree": 0, "too_close_to_tell": 1}, "mean_difference": 10.4, "mean_absolute_difference_as_percent_of_the_mean_size": 13.6, "mean_absolute_difference_in_changes_between_members_as_percent_of_their_mean_size": 21.4}}}, {"quantity": "the path's highest free energy above the separate reactants at 25 °C, in kJ/mol", "methods_and_checks": ["Each cluster is a free molecule, whose name gives the bond that breaks after a dash, or as atoms 1 and 2 of its SMILES, and one step's rate isn't a film's etch rate. The functionals' values are def2-TZVPD single points by PySCF 2.15.1, in SMD water unless another continuum is named, on B3LYP-D4's structures, which a learned potential proposed, and with B3LYP-D4's vibrations. Any CCSD(T) is Psi4 1.11's DLPNO, with MP2's correction to the basis limit and ωB97M-V's solvation. The separate reactants are the cluster alone, and the etchant with its waters, each at 1 mol/L but for water, which is pure. Every method's barrier is along the path whose top is the lowest found by ωB97M-V, though it may start from a minimum beside that path, and every method's highest free energy is on that same path, which needn't be the lowest by the other methods. These calculations missed their check against measurements. ωB97M-V's barriers are 13 kJ/mol (17%) off on average for molecules in water, and order 49 of 53 clearly different pairs rightly, but its differences are about as far off as the measured ones are large. Against films' etch rates it's 27 kJ/mol (30%) off for Si, Ge and their compounds, and 44 (54%) too low for metals' oxides. It orders only 24 of 35 clear pairs of films rightly, and wrongly makes nitride faster than silica in dilute HF, and Ge slower than Si in H₂O₂."], "members": [{"member": "SiH₃–GeH₃", "ωB97M-V": 85.1, "PBE0-D3(BJ)": 89.1, "r²SCAN-D4": 82.4, "LC-ωPBE-D3(BJ)": 101.2, "CCSD(T)": 95.4, "ωB97M-V in C-PCM": 94.0}, {"member": "SiH₂F–GeH₃", "ωB97M-V": 70.0, "PBE0-D3(BJ)": 71.7, "r²SCAN-D4": 64.3, "LC-ωPBE-D3(BJ)": 86.6, "CCSD(T)": 78.1, "ωB97M-V in C-PCM": 83.1}, {"member": "SiHF₂–GeH₃", "ωB97M-V": 64.1, "PBE0-D3(BJ)": 67.0, "r²SCAN-D4": 56.5, "LC-ωPBE-D3(BJ)": 83.2, "CCSD(T)": 70.8, "ωB97M-V in C-PCM": 75.8}, {"member": "SiF₃–GeH₃", "ωB97M-V": 87.7, "PBE0-D3(BJ)": 92.6, "r²SCAN-D4": 77.9, "LC-ωPBE-D3(BJ)": 108.8, "CCSD(T)": 93.4, "ωB97M-V in C-PCM": 95.6}], "agreement": {"margin": 4.0, "all methods": {"on_each_member's_sign": {"agree": 4, "disagree": 0}, "on_each_pair's_order": {"agree": 4, "disagree": 1, "too_close_to_tell": 1}}, "PBE0-D3(BJ) against ωB97M-V": {"on_each_member's_sign": {"agree": 4, "disagree": 0}, "on_each_pair's_order": {"agree": 5, "disagree": 0, "too_close_to_tell": 1}, "mean_difference": 3.38, "mean_absolute_difference_as_percent_of_the_mean_size": 4.4, "mean_absolute_difference_in_changes_between_members_as_percent_of_their_mean_size": 12.5}, "r²SCAN-D4 against ωB97M-V": {"on_each_member's_sign": {"agree": 4, "disagree": 0}, "on_each_pair's_order": {"agree": 5, "disagree": 0, "too_close_to_tell": 1}, "mean_difference": -6.45, "mean_absolute_difference_as_percent_of_the_mean_size": 8.4, "mean_absolute_difference_in_changes_between_members_as_percent_of_their_mean_size": 27.0}, "LC-ωPBE-D3(BJ) against ωB97M-V": {"on_each_member's_sign": {"agree": 4, "disagree": 0}, "on_each_pair's_order": {"agree": 4, "disagree": 0, "too_close_to_tell": 2}, "mean_difference": 18.2, "mean_absolute_difference_as_percent_of_the_mean_size": 23.8, "mean_absolute_difference_in_changes_between_members_as_percent_of_their_mean_size": 20.4}, "CCSD(T) against ωB97M-V": {"on_each_member's_sign": {"agree": 4, "disagree": 0}, "on_each_pair's_order": {"agree": 5, "disagree": 0, "too_close_to_tell": 1}, "mean_difference": 7.7, "mean_absolute_difference_as_percent_of_the_mean_size": 10.0, "mean_absolute_difference_in_changes_between_members_as_percent_of_their_mean_size": 17.7}, "ωB97M-V in C-PCM against ωB97M-V": {"on_each_member's_sign": {"agree": 4, "disagree": 0}, "on_each_pair's_order": {"agree": 5, "disagree": 0, "too_close_to_tell": 1}, "mean_difference": 10.4, "mean_absolute_difference_as_percent_of_the_mean_size": 13.6, "mean_absolute_difference_in_changes_between_members_as_percent_of_their_mean_size": 21.4}}}, {"quantity": "the free energy of the whole reaction with the neutral reagent, between separate molecules with no explicit water at 25 °C, in kJ/mol", "methods_and_checks": ["Each cluster is a free molecule, whose name gives the bond that breaks after a dash, or as atoms 1 and 2 of its SMILES, and one step's rate isn't a film's etch rate. The functionals' values are def2-TZVPD single points by PySCF 2.15.1, in SMD water unless another continuum is named, on B3LYP-D4's structures, which a learned potential proposed, and with B3LYP-D4's vibrations. Any CCSD(T) is Psi4 1.11's DLPNO, with MP2's correction to the basis limit and ωB97M-V's solvation. The separate reactants are the cluster alone, and the etchant with its waters, each at 1 mol/L but for water, which is pure.", "Against eight measured equilibria, ωB97M-V's net reactions are 28 kJ/mol (109%) too favourable for the four in which HF replaces a borate's OH, and 6 (47%) off on average for the rest.", "Against the NBS tables (Wagman et al., J. Phys. Chem. Ref. Data 11, Suppl. 2, 1982), ωB97M-V in SMD hydrates a lone HF 14 kJ/mol (43%) too weakly, and a water 4 kJ/mol (16%) too strongly, which by itself makes the side with HF too high."], "members": [{"member": "SiH₃–GeH₃", "ωB97M-V": -100.3, "PBE0-D3(BJ)": -81.8, "r²SCAN-D4": -96.2, "LC-ωPBE-D3(BJ)": -90.6, "CCSD(T)": -96.5, "ωB97M-V in C-PCM": -101.6}, {"member": "SiH₂F–GeH₃", "ωB97M-V": -130.8, "PBE0-D3(BJ)": -113.3, "r²SCAN-D4": -129.2, "LC-ωPBE-D3(BJ)": -120.7, "CCSD(T)": -128.7, "ωB97M-V in C-PCM": -133.3}, {"member": "SiHF₂–GeH₃", "ωB97M-V": -138.0, "PBE0-D3(BJ)": -122.1, "r²SCAN-D4": -139.4, "LC-ωPBE-D3(BJ)": -127.5, "CCSD(T)": -138.3, "ωB97M-V in C-PCM": -141.9}, {"member": "SiF₃–GeH₃", "ωB97M-V": -112.9, "PBE0-D3(BJ)": -99.6, "r²SCAN-D4": -118.3, "LC-ωPBE-D3(BJ)": -102.7, "CCSD(T)": -116.9, "ωB97M-V in C-PCM": -119.3}], "agreement": {"margin": 4.0, "all methods": {"on_each_member's_sign": {"agree": 4, "disagree": 0}, "on_each_pair's_order": {"agree": 6, "disagree": 0}}, "PBE0-D3(BJ) against ωB97M-V": {"on_each_member's_sign": {"agree": 4, "disagree": 0}, "on_each_pair's_order": {"agree": 6, "disagree": 0}, "mean_difference": 16.3, "mean_absolute_difference_as_percent_of_the_mean_size": 13.5, "mean_absolute_difference_in_changes_between_members_as_percent_of_their_mean_size": 13.1}, "r²SCAN-D4 against ωB97M-V": {"on_each_member's_sign": {"agree": 4, "disagree": 0}, "on_each_pair's_order": {"agree": 6, "disagree": 0}, "mean_difference": -0.275, "mean_absolute_difference_as_percent_of_the_mean_size": 2.6, "mean_absolute_difference_in_changes_between_members_as_percent_of_their_mean_size": 24.0}, "LC-ωPBE-D3(BJ) against ωB97M-V": {"on_each_member's_sign": {"agree": 4, "disagree": 0}, "on_each_pair's_order": {"agree": 6, "disagree": 0}, "mean_difference": 10.1, "mean_absolute_difference_as_percent_of_the_mean_size": 8.4, "mean_absolute_difference_in_changes_between_members_as_percent_of_their_mean_size": 1.9}, "CCSD(T) against ωB97M-V": {"on_each_member's_sign": {"agree": 4, "disagree": 0}, "on_each_pair's_order": {"agree": 6, "disagree": 0}, "mean_difference": 0.4, "mean_absolute_difference_as_percent_of_the_mean_size": 2.1, "mean_absolute_difference_in_changes_between_members_as_percent_of_their_mean_size": 19.7}, "ωB97M-V in C-PCM against ωB97M-V": {"on_each_member's_sign": {"agree": 4, "disagree": 0}, "on_each_pair's_order": {"agree": 6, "disagree": 0}, "mean_difference": -3.52, "mean_absolute_difference_as_percent_of_the_mean_size": 2.9, "mean_absolute_difference_in_changes_between_members_as_percent_of_their_mean_size": 12.7}}}]}